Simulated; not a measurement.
{"formula": "NiPd3Cu4", "space_group": "P4/mmm", "property": "magnetic ground state among collinear orders", "method": {"name": "r²SCAN", "program": "dft", "known_error": "On metals of V to Ni other than oxides and halides in our tests, it told rightly whether a magnet has a net moment or is an antiferromagnet in 82 of 96, made strong magnets' net moments 14% too large on average, and gave moments to 13 of 22 that have no magnetic order. Its competing phases and elements may have used any of our builds. Put on one zero, their energies agreed within 0.13 meV per atom in nine of ten, but about one magnetic run in fifty ended in another state."}, "notes": ["The moments are spins alone, and a site's is that within a sphere whose radius is about 0.4 of its atom's shortest bond.", "A label such as Cu1 counts that element's sites, in the structure's order.", "Moments that are too large can reverse the polarisation's sign, as they do in iron.", "In our tests r²SCAN made most magnetic metals' net moments too large, a few by over half. A weak moment can be several times too large, and even a large one may not be real."], "caution": "Some of these results are doubtful; see the notes after them.", "values": {"magnetic_order": "ferromagnetic", "kind_of_order_is_decided_in_this_method": false, "net_moment_μB_per_formula_unit": 0.67, "magnetisation_T": 0.077, "site_moments_μB": {"Ni": 0.63, "Cu1": 0.05}, "spin_polarisation_at_fermi_level_percent": -51, "list_of_orders": [{"order": "spins opposed in none of the Ni–Ni pairs at 2.94 Å and all at 11.75 Å", "energy_meV_per_magnetic_atom": -0.7}, {"order": "parallel spins", "energy_meV_per_magnetic_atom": 0}, {"order": "spins opposed in none of the Ni–Ni pairs at 2.94 Å and half at 11.75 Å", "energy_meV_per_magnetic_atom": 0.4}, {"order": "spins opposed in 1/4 of the Ni–Ni pairs at 2.94 Å and all at 11.75 Å", "energy_meV_per_magnetic_atom": 11.8}, {"order": "spins opposed in all of the Ni–Ni pairs at 2.94 Å and all at 11.75 Å", "energy_meV_per_magnetic_atom": 26}]}, "structure": {"cell": {"a": 2.938, "c": 11.748}, "sites": [["Ni", "1a", 0, 0, 0], ["Pd", "1b", 0, 0, 0.5], ["Pd", "2g", 0, 0, 0.2392], ["Cu", "2h", 0.5, 0.5, 0.1093], ["Cu", "2h", 0.5, 0.5, 0.3702]], "relaxed_in": "r²SCAN", "starting_structure": "a calculated one from the Alexandria database"}, "ground_state": {"method": "r²SCAN", "program": "dft", "energy_above_hull_meV_per_atom": 44}, "notes_on_the_results": {"notes": ["By their coarse meshes of k-points, the list's energies can be several meV off.", "The polarisation is averaged over about 0.1 eV, and is negative since it favours the minority spin.", "The magnetic order is undecided, since the lowest states are too close to rank with confidence. One of them has opposed spins and no net moment, and the values are for another.", "This is the lowest state found from 11 collinear starts. The list's distances and energies, per Ni, are from rougher runs with fewer k-points, on the structure relaxed from parallel spins. With the full k-points, and relaxed only where that promised a gain, the best other state lies 0.4 meV per Ni higher. The list leaves out further states, from +13.3 up."]}}